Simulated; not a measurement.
{"formula": "ZrNbAl6", "space_group": "P4/mmm", "property": "plasma frequency and Fermi velocity", "method": {"name": "r²SCAN", "program": "The DFT code and BoltzTraP2 26.3.1", "known_error": "In our tests on 28 metals, its plasma frequencies missed the measured ones by 13% in the median and were mostly too high, most of all in the magnets Fe and FeSn, at 1.7 and 2.6 times the measured."}, "notes": ["BoltzTraP2 interpolated the bands from 147 irreducible k-points. The sums over the Fermi surface are at 300 K, without spin–orbit coupling. The plasma frequency is Drude's, unscreened. All electrons are taken to have one mean free path λ, which isn't calculated. Correlations that make electrons heavier are left out."], "structure": {"cell": {"a": 3.883, "c": 8.804}, "sites": [["Zr", "1a", 0, 0, 0], ["Nb", "1d", 0.5, 0.5, 0.5], ["Al", "1b", 0, 0, 0.5], ["Al", "1c", 0.5, 0.5, 0], ["Al", "4i", 0, 0.5, 0.2562]], "relaxed_in": "r²SCAN", "starting_structure": "a calculated one from the Materials Project"}, "values": {"plasma_frequency_eV": 2.92, "rms_fermi_velocity_1e5_m_per_s": 4.98, "resistivity_times_mean_free_path_1e-16_ohm_m2": 30.6, "lowest_plasma_frequency_eV": 2.52, "highest_plasma_frequency_eV": 3.1, "resistivity_times_mean_free_path_along_best_axis_1e-16_ohm_m2": 27.6, "resistivity_times_mean_free_path_along_worst_axis_1e-16_ohm_m2": 39.4}, "ground_state": {"method": "r²SCAN", "program": "dft", "energy_above_hull_meV_per_atom": 22, "magnetic_order": "none"}, "notes_on_the_results": {"notes": ["The plasma frequency is 3.10 eV in the ab plane and 2.52 along c, with a root mean square of 2.92. On their own k-mesh, these sums have 0.22 states per eV and atom at the Fermi level.", "The resistivity times λ is 27.6 × 10⁻¹⁶ Ω m² in the ab plane and 39.4 along c, with a harmonic mean of 30.6."]}, "run_times": {"this_property": ["r²SCAN single point with band energies, 2 runs (8 atoms, 300 k-points): 10 s (bands at 72 k-points) and 11 s (bands at 147 k-points) on 4 vCPUs (AMD EPYC).", "r²SCAN single point with band energies (8 atoms, 300 k-points, bands at 320 k-points): 8 s on 16 vCPUs (AMD EPYC).", "BoltzTraP2, band interpolation and Boltzmann transport, 2 runs (8 atoms, 4 bands): 2 s (72 irreducible k-points) and 3 s (147 irreducible k-points) on 4 vCPUs (AMD EPYC).", "Together these used 3.9 vCPU-minutes."]}}